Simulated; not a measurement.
{"material": "amorphous SiO₂/largely crystalline HfO₂ with an oxide layer of 75% Dy and 25% Sr", "family": "dipole layers between amorphous silica and largely crystalline hafnia", "design": {"dopant": "Dy", "codopant": "Sr", "share": 25}, "added_cations_1e14_per_cm2": {"Dy": 5.44, "Sr": 1.81}, "method": "Learned potentials made this structure. NEP89 quenched the two films, and PET-MAD relaxed them, and then, with every mass set to 25 u, melted the middle of the stack at 5000 K, held it at 3200 K for 4.5 ps, cooled it to 1400 K in 9 ps and then to 100 K, and relaxed it. r²SCAN in our DFT code at 500 eV (PAW, Γ point, dipole correction) then relaxed it for up to 12 steps, towards 0.12 eV/Å. Atoms tagged 0 stayed where the potentials put them, and those tagged 2 moved as one body. The undoped stacks' and crystalline oxides' values were calculated beforehand in our DFT code, with the same PAW files. A threshold shift is the vacuum step of a blank, which is the same stack with a layer of HfO₂, less this stack's. The learned potential is poor for open 4f shells, so it melted Y in place of Dy, and only the DFT relaxation tells the two apart. There Dy is trivalent, with its 4f electrons held in the core, so their levels are left out of the gap.", "check_against_measurements": "This method missed its check: for six elements, differences between mean shifts were 0.32 V off, where 0.25 was allowed and predicting no change gives 0.44. That supports a large change's direction, and not its size. The other quantities are unchecked. Measured with Dy alone, in other stacks: about −0.25 V from a 1 nm cap, of which an unknown share reached the interface (Van Elshocht et al., Journal of Vacuum Science and Technology B 27, 209, 2009). Measured with Sr alone, in other stacks: the most negative of five caps of unknown dose (Kirsch et al., Applied Physics Letters, 2008), whose shifts were 0.25 to 0.6 V in size (Sivasubramani et al., VLSI Symposium 2007).", "limits": "There is no silicon channel, gate metal or fixed charge, and the layer was put at the interface by hand. The potentials have no explicit long-range electrostatics. PET-MAD's energies favour large dipoles more than r²SCAN's do, so it probably exaggerates differences between layers. The slab's free faces can set its gap. The melt's height is fixed by an assumed volume for each oxide, which the added thickness mostly repeats.", "note": "This is one small glass. Its step scatters from glass to glass by 0.6 to 1.2 V, depending on the layer, so only the mean of many is a prediction. A state's shares are as our DFT code divides it among the atoms, and another division would give other shares.", "caution": "Some of these results are doubtful; see the notes after them.", "zero_of_the_shifts": "The blank only adds HfO₂ to HfO₂, which should shift nothing, yet its vacuum step lies 0.26 ± 0.05 V from that of the stack with no layer, for an unknown cause. So the zero of these shifts is unsure by about that much, and those from the blank were mostly more negative than the measured ones.", "threshold_shift_of_all_cells_V": {"mean": -0.654, "standard_error": 0.077, "cells": 128, "mean_from_the_stack_with_no_layer": -0.39}, "r2SCAN": {"vacuum_step_hafnia_less_silica_eV": -0.124, "slab_gap_eV": 4.043, "highest_filled_state_shares": {"O": 0.95, "Si": 0.0, "Hf": 0.05, "Dy": 0.0, "Sr": 0.0}, "lowest_empty_state_shares": {"O": 0.64, "Si": 0.16, "Hf": 0.01, "Dy": 0.14, "Sr": 0.06}, "threshold_shift_V": -0.424, "largest_force_left_eV_per_angstrom": 0.625, "dopants": {"Dy": {"effective_coordination_number": 5.03, "oxygen_bond_angstrom": 2.255, "share_of_its_oxygens_on_Si": 0.59, "share_of_its_oxygens_on_Hf": 0.41}, "Sr": {"effective_coordination_number": 4.69, "oxygen_bond_angstrom": 2.529, "share_of_its_oxygens_on_Si": 0.7, "share_of_its_oxygens_on_Hf": 0.3}}, "Si_O_Si_bridges": 42, "oxygens_on_one_Si": 12, "O_O_bonds": 0}, "structure_from_the_learned_potentials": {"cell_angstrom": [10.5, 10.5, 29.0], "elements": "O O Si Si O O O O O Si O O O Si Si Si O O Si O Si O O Si O Si O Si O O O O O O O Si Si O Si O Si Si Si O O O Si Si O Si O O O O Si O O Si O O O O O O Si O O O O O Si O Hf O O O O Hf Hf Hf O O O O O Hf O Hf O Hf O O O O Hf Hf O O Hf O O O Hf Hf Hf O O O O Hf O O Hf O O Hf Hf O O O O O O O O Hf O Hf O O O O Hf O O O Hf Hf O Hf O O Hf O Dy O Dy Dy Sr O Sr O O Dy O O O Dy Dy O O O O", "tags": "0101110001010011111010110011101101100000001000010100000110111011010100112212122211112121211122221212111212221122211211221221111211121221222112121111111111111111111", "positions_angstrom": [[4.548, 9.423, 6.187], [8.584, 2.168, 11.592], [1.286, 8.733, 8.796], [1.556, 1.086, 9.802], [8.237, 3.56, 16.516], [3.133, 1.448, 10.393], [8.358, 1.677, 8.357], [8.595, 7.397, 7.65], [8.01, 4.345, 7.462], [4.516, 5.573, 10.062], [7.079, 8.586, 5.697], [0.902, 6.558, 11.795], [4.397, 6.359, 8.574], [4.321, 5.8, 7.077], [7.417, 2.287, 12.751], [2.498, 6.616, 12.378], [8.724, 8.323, 10.154], [8.812, 6.544, 12.176], [10.06, 5.768, 11.379], [0.946, 1.65, 8.339], [9.358, 7.248, 9.082], [2.76, 8.645, 8.108], [5.822, 1.434, 9.621], [7.343, 3.811, 15.185], [8.089, 6.135, 5.471], [7.242, 4.876, 6.118], [6.721, 0.86, 13.001], [4.371, 2.297, 9.639], [5.884, 6.082, 10.667], [6.336, 0.711, 5.215], [2.48, 5.734, 13.754], [9.666, 3.431, 9.36], [6.229, 2.314, 7.254], [6.387, 8.992, 18.326], [6.897, 7.596, 16.233], [0.662, 1.818, 6.728], [0.393, 9.435, 6.121], [3.767, 2.085, 8.189], [6.037, 2.273, 5.657], [2.039, 2.406, 6.152], [8.977, 3.139, 7.926], [6.831, 1.205, 8.255], [9.99, 8.931, 14.114], [0.237, 0.528, 5.822], [6.647, 10.227, 7.634], [4.456, 2.57, 5.516], [3.451, 2.866, 6.772], [8.531, 8.169, 11.781], [1.895, 8.942, 5.679], [9.847, 2.871, 10.875], [9.952, 2.892, 6.643], [6.951, 3.549, 5.145], [3.434, 4.455, 7.054], [9.718, 8.455, 5.528], [8.378, 7.651, 6.063], [6.571, 3.643, 12.595], [0.584, 1.812, 10.877], [3.227, 8.516, 6.534], [9.731, 8.982, 12.499], [10.19, 4.206, 11.768], [3.058, 8.132, 12.671], [3.613, 6.975, 6.207], [5.765, 3.591, 15.428], [3.293, 5.963, 11.072], [6.135, 9.835, 6.137], [9.377, 5.847, 9.885], [0.512, 7.299, 8.973], [7.068, 8.455, 12.392], [0.296, 9.447, 7.734], [5.799, 5.492, 6.511], [8.101, 6.736, 15.624], [1.465, 9.937, 9.917], [1.505, 0.148, 22.325], [5.34, 8.902, 21.846], [1.236, 5.363, 18.073], [0.137, 0.151, 23.798], [1.28, 7.122, 20.152], [9.342, 1.897, 23.425], [1.504, 7.148, 22.324], [9.342, 8.896, 23.428], [3.956, 3.649, 19.805], [3.881, 5.388, 18.001], [6.433, 0.185, 20.229], [9.25, 6.973, 19.62], [5.385, 7.151, 23.804], [7.645, 7.334, 18.327], [8.197, 0.147, 23.853], [5.169, 5.391, 19.677], [2.617, 1.898, 22.041], [0.062, 5.415, 19.749], [2.928, 3.495, 16.188], [3.766, 1.81, 18.055], [0.138, 7.15, 23.798], [8.197, 3.648, 23.852], [4.09, 8.896, 23.429], [6.754, 7.148, 22.33], [6.721, 5.361, 18.259], [0.09, 5.403, 21.841], [2.465, 0.063, 18.322], [7.865, 1.898, 22.042], [9.035, 6.351, 16.87], [1.209, 0.169, 20.097], [7.641, 3.528, 18.497], [1.505, 3.648, 22.324], [5.017, 8.905, 19.761], [8.196, 7.147, 23.855], [5.386, 0.15, 23.803], [7.866, 5.399, 22.041], [3.708, 8.886, 18.145], [5.014, 1.871, 19.775], [7.868, 8.897, 22.042], [5.386, 3.65, 23.804], [4.089, 5.397, 23.43], [8.982, 1.769, 18.178], [1.261, 3.63, 20.142], [4.09, 1.896, 23.431], [7.671, 0.125, 18.557], [6.501, 7.158, 20.139], [0.09, 8.902, 21.841], [5.339, 5.402, 21.847], [0.894, 8.425, 14.626], [0.137, 3.649, 23.796], [2.944, 3.648, 23.852], [8.87, 7.772, 14.613], [1.172, 1.92, 18.103], [10.415, 1.864, 19.695], [6.466, 3.646, 20.22], [6.754, 0.147, 22.331], [3.889, 0.149, 19.919], [9.258, 3.836, 19.613], [7.762, 5.368, 14.726], [2.945, 0.147, 23.853], [2.61, 7.16, 18.366], [0.09, 1.902, 21.839], [2.618, 8.898, 22.038], [3.981, 7.089, 19.907], [9.341, 5.398, 23.426], [6.753, 3.648, 22.33], [5.338, 1.903, 21.846], [2.576, 3.626, 18.237], [2.788, 7.058, 16.293], [2.944, 7.147, 23.851], [10.314, 8.883, 19.659], [2.617, 5.398, 22.04], [4.104, 5.385, 15.454], [9.202, 0.137, 20.009], [9.25, 1.518, 16.011], [6.544, 5.851, 12.653], [0.718, 6.058, 15.538], [8.167, 2.676, 14.261], [4.934, 9.708, 11.977], [9.436, 10.325, 14.677], [5.215, 6.541, 14.114], [6.964, 9.659, 14.719], [7.481, 0.406, 16.408], [8.896, 9.0, 18.152], [4.493, 3.88, 9.95], [3.048, 8.803, 14.978], [4.232, 1.686, 15.943], [2.675, 0.166, 16.248], [6.389, 1.924, 18.296], [1.192, 8.843, 18.194], [4.836, 10.089, 14.558]]}, "structure_after_r2SCAN": {"cell_angstrom": [10.5, 10.5, 29.0], "elements": "O O Si Si O O O O O Si O O O Si Si Si O O Si O Si O O Si O Si O Si O O O O O O O Si Si O Si O Si Si Si O O O Si Si O Si O O O O Si O O Si O O O O O O Si O O O O O Si O Hf O O O O Hf Hf Hf O O O O O Hf O Hf O Hf O O O O Hf Hf O O Hf O O O Hf Hf Hf O O O O Hf O O Hf O O Hf Hf O O O O O O O O Hf O Hf O O O O Hf O O O Hf Hf O Hf O O Hf O Dy O Dy Dy Sr O Sr O O Dy O O O Dy Dy O O O O", "tags": "0101110001010011111010110011101101100000001000010100000110111011010100112212122211112121211122221212111212221122211211221221111211121221222112121111111111111111111", "positions_angstrom": [[4.548, 9.423, 6.187], [8.383, 2.106, 11.278], [1.286, 8.733, 8.796], [1.533, 1.083, 9.803], [8.165, 3.112, 16.208], [3.082, 1.509, 10.38], [8.358, 1.677, 8.357], [8.595, 7.397, 7.65], [8.01, 4.345, 7.462], [4.445, 5.541, 10.04], [7.079, 8.586, 5.697], [0.813, 6.344, 11.846], [4.397, 6.359, 8.574], [4.321, 5.8, 7.077], [7.156, 2.287, 12.379], [2.46, 6.417, 12.225], [8.66, 8.252, 10.138], [8.667, 6.401, 12.055], [9.964, 5.627, 11.355], [0.946, 1.65, 8.339], [9.361, 7.212, 9.073], [2.76, 8.645, 8.108], [5.806, 1.408, 9.578], [7.285, 3.481, 14.902], [8.089, 6.135, 5.471], [7.242, 4.876, 6.118], [6.219, 1.017, 12.42], [4.381, 2.291, 9.636], [5.639, 6.243, 10.777], [6.336, 0.711, 5.215], [2.686, 5.544, 13.586], [9.739, 3.428, 9.308], [6.229, 2.314, 7.254], [6.589, 8.599, 18.084], [7.318, 7.209, 16.09], [0.662, 1.818, 6.728], [0.393, 9.435, 6.121], [3.767, 2.085, 8.189], [6.037, 2.273, 5.657], [2.039, 2.406, 6.152], [8.977, 3.139, 7.926], [6.831, 1.205, 8.255], [10.078, 8.477, 14.058], [0.237, 0.528, 5.822], [6.647, 10.227, 7.634], [4.456, 2.57, 5.516], [3.451, 2.866, 6.772], [8.526, 8.05, 11.763], [1.895, 8.942, 5.679], [9.759, 2.786, 10.798], [9.952, 2.892, 6.643], [6.951, 3.549, 5.145], [3.434, 4.455, 7.054], [9.718, 8.455, 5.528], [8.378, 7.651, 6.063], [6.506, 3.755, 12.37], [0.495, 1.729, 10.882], [3.227, 8.516, 6.534], [9.826, 8.68, 12.446], [10.036, 4.069, 11.765], [3.07, 7.907, 12.441], [3.613, 6.975, 6.207], [5.705, 3.356, 15.156], [3.068, 5.738, 10.85], [6.135, 9.835, 6.137], [9.396, 5.788, 9.823], [0.512, 7.299, 8.973], [7.113, 8.37, 12.497], [0.296, 9.447, 7.734], [5.799, 5.492, 6.511], [8.416, 6.21, 15.514], [1.468, 9.931, 9.914], [1.675, -0.21, 22.08], [5.51, 8.544, 21.601], [1.438, 5.01, 17.866], [0.307, -0.206, 23.553], [1.452, 6.762, 19.918], [9.512, 1.54, 23.181], [1.674, 6.79, 22.079], [9.512, 8.538, 23.183], [4.134, 3.299, 19.565], [4.097, 5.063, 17.744], [6.602, -0.211, 19.988], [9.433, 6.62, 19.45], [5.555, 6.793, 23.559], [7.858, 6.943, 18.174], [8.367, -0.21, 23.609], [5.348, 5.037, 19.448], [2.787, 1.54, 21.797], [0.238, 5.051, 19.52], [2.946, 3.283, 15.938], [4.037, 1.516, 17.719], [0.308, 6.793, 23.554], [8.367, 3.29, 23.608], [4.26, 8.538, 23.184], [6.924, 6.79, 22.085], [6.881, 5.011, 18.012], [0.26, 5.046, 21.596], [2.654, -0.27, 18.048], [8.035, 1.54, 21.797], [9.241, 5.728, 16.796], [1.374, -0.197, 19.859], [7.835, 3.195, 18.232], [1.675, 3.29, 22.08], [5.197, 8.562, 19.518], [8.366, 6.789, 23.61], [5.556, -0.208, 23.558], [8.036, 5.041, 21.796], [3.911, 8.526, 17.895], [5.203, 1.535, 19.52], [8.038, 8.539, 21.797], [5.556, 3.292, 23.56], [4.259, 5.039, 23.186], [9.227, 1.344, 17.79], [1.444, 3.296, 19.912], [4.26, 1.539, 23.186], [7.843, -0.243, 18.347], [6.684, 6.793, 19.908], [0.26, 8.544, 21.597], [5.509, 5.045, 21.602], [1.078, 8.308, 14.495], [0.307, 3.291, 23.552], [3.114, 3.291, 23.608], [9.378, 7.011, 14.482], [1.456, 1.579, 17.939], [10.603, 1.504, 19.424], [6.66, 3.336, 19.972], [6.924, -0.211, 22.086], [4.072, -0.172, 19.633], [9.468, 3.44, 19.313], [7.765, 5.032, 14.557], [3.115, -0.21, 23.608], [2.768, 6.841, 18.186], [0.26, 1.545, 21.595], [2.788, 8.54, 21.793], [4.165, 6.741, 19.69], [9.511, 5.04, 23.182], [6.923, 3.29, 22.085], [5.508, 1.545, 21.602], [2.746, 3.276, 18.016], [2.849, 6.707, 16.136], [3.114, 6.79, 23.607], [10.51, 8.556, 19.443], [2.787, 5.04, 21.795], [4.21, 5.134, 15.408], [9.367, -0.18, 19.767], [9.048, 1.066, 15.626], [6.472, 5.922, 12.674], [0.924, 5.588, 15.363], [7.983, 2.353, 13.896], [4.927, 9.657, 11.807], [9.135, 9.652, 14.625], [5.298, 6.774, 14.323], [6.8, 8.96, 14.806], [7.333, 0.043, 16.203], [9.089, 8.621, 17.942], [4.615, 3.872, 9.9], [3.248, 8.368, 14.724], [4.22, 1.373, 15.564], [2.789, -0.171, 16.023], [6.667, 1.569, 18.162], [1.392, 8.509, 17.991], [4.865, 9.87, 14.31]]}, "notes_on_the_results": {"known_limit": "Where our DFT code holds a lanthanide's 4f shell in the core, it uses pslibrary's PAW files with an added f projector. That projector was set by agreement with VASP, so a repeat in VASP isn't wholly independent. "}, "run_times": ["melt and quench of 2 cells with the learned potential PET-MAD, 64 runs (163 atoms): 3,008 to 5,317 s each on 4 vCPUs (AMD EPYC, Intel Xeon).", "r²SCAN relaxation in our DFT code, 128 runs (163 atoms): 132 to 800 s each on 16 vCPUs (AMD EPYC, Intel Xeon).", "HSE06 single point in our DFT code, 4 runs (163 atoms): 485 to 1,202 s each on 16 vCPUs (AMD EPYC, Intel Xeon)."]}